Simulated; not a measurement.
{"formula": "Ti4MnBe3", "space_group": "P4/mmm", "property": "plasma frequency and Fermi velocity", "method": {"name": "r²SCAN", "program": "The DFT code and BoltzTraP2 26.3.1", "known_error": "In our tests on 28 metals, its plasma frequencies missed the measured ones by 13% in the median and were mostly too high, most of all in the magnets Fe and FeSn, at 1.7 and 2.6 times the measured."}, "notes": ["BoltzTraP2 interpolated the bands from 497 irreducible k-points. The sums over the Fermi surface are at 300 K, without spin–orbit coupling. The plasma frequency is Drude's, unscreened. All electrons are taken to have one mean free path λ, which isn't calculated. Correlations that make electrons heavier are left out."], "values": {"plasma_frequency_eV": 2.66, "rms_fermi_velocity_1e5_m_per_s": 3.05, "resistivity_times_mean_free_path_1e-16_ohm_m2": 22.7, "lowest_plasma_frequency_eV": 1.46, "highest_plasma_frequency_eV": 3.1, "resistivity_times_mean_free_path_along_best_axis_1e-16_ohm_m2": 17.0, "resistivity_times_mean_free_path_along_worst_axis_1e-16_ohm_m2": 67.0}, "structure": {"cell": {"a": 2.968, "c": 11.602}, "sites": [["Ti", "2g", 0, 0, 0.1218], ["Ti", "2g", 0, 0, 0.3744], ["Mn", "1c", 0.5, 0.5, 0], ["Be", "1d", 0.5, 0.5, 0.5], ["Be", "2h", 0.5, 0.5, 0.2494]], "relaxed_in": "r²SCAN", "starting_structure": "a calculated one from the Alexandria database"}, "ground_state": {"method": "r²SCAN", "program": "dft", "energy_above_hull_meV_per_atom": 12, "magnetic_order": "none"}, "notes_on_the_results": {"notes": ["The plasma frequency is 3.10 eV in the ab plane and 1.46 along c, with a root mean square of 2.66. On their own k-mesh, these sums have 0.37 states per eV and atom at the Fermi level.", "The resistivity times λ is 17.0 × 10⁻¹⁶ Ω m² in the ab plane and 67.0 along c, with a harmonic mean of 22.7."]}, "run_times": {"this_property": ["r²SCAN single point with band energies, 2 runs (8 atoms, 484 k-points): 13 s (bands at 84 k-points) and 16 s (bands at 198 k-points) on 4 vCPUs (Intel Xeon).", "r²SCAN single point with band energies, 3 runs (8 atoms, 484 k-points): from 6 s (bands at 497 k-points) to 9 s (bands at 320 k-points) on 16 vCPUs (Intel Xeon), summing to 23 s.", "BoltzTraP2, band interpolation and Boltzmann transport, 3 runs (8 atoms): from 5 s (6 bands, 84 irreducible k-points) to 7 s (6 bands, 497 irreducible k-points) on 4 vCPUs (AMD EPYC), summing to 18 s.", "Together these used 9.3 vCPU-minutes."]}}